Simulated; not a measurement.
{"formula": "K2BiGaI6", "space_group": "R3", "property": "electric field gradients and quadrupole couplings", "method": {"name": "r²SCAN+rVV10", "program": "dft", "known_error": "In our tests on 74 crystals, 83 quadrupole couplings of various elements lay typically 10% from the measured ones, and within 25% four times in five, though small ones can be far off."}, "notes": ["The gradients are for atoms at rest. Vzz is the tensor's principal value of largest size. A coupling is the size of eQVzz/h, for the isotope's tabulated quadrupole moment Q (Stone, IAEA, INDC(NDS)-0833, 2021, and for Bi arXiv:2503.19488). A site's number counts its element's sites in the structure's order. The gradients are calculated with harder PAW data than usual, which can change the gradients at elements other than Bi by about a tenth.", "Spin–orbit coupling is left out, which can move the gradients at and beside Bi and I. In our tests it moved some heavy elements' by next to nothing, and Bi's in Bi₂Se₃ by over half.", "The remaining notes are on the crystal's structure and ground state.", "The ground state's two gaps alone don't show whether spin–orbit coupling has inverted the bands.", "Without spin–orbit coupling, the gap in r²SCAN+rVV10 of a compound of Pb, Bi or Po can be far wider than the real one, as it is in PbTe and Bi₂Te₃.", "With spin–orbit coupling a gap in r²SCAN+rVV10 is usually too narrow, unless the bands are inverted, so it needn't be nearer the real one than the gap without."], "structure": {"cell": {"a": 8.43, "c": 21.104}, "sites": [["K", "3a", 0, 0, 0], ["K", "3a", 0, 0, 0.4925], ["Bi", "3a", 0, 0, 0.7057], ["Ga", "3a", 0, 0, 0.2098], ["I", "9b", 0.002, 0.4039, 0.4532], ["I", "9b", 0.0701, 0.724, 0.2853]], "relaxed_in": "r²SCAN+rVV10", "starting_structure": "a calculated one from the Alexandria database"}, "values": {"sites": {"K1": {"Vzz_1e21_V_per_m2": 0.65, "asymmetry": 0.0, "isotope": "39K", "quadrupole_coupling_size_MHz": 0.945, "highest_NQR_line_MHz": 0.472}, "K2": {"Vzz_1e21_V_per_m2": 0.72, "asymmetry": 0.0, "isotope": "39K", "quadrupole_coupling_size_MHz": 1.05, "highest_NQR_line_MHz": 0.527}, "Bi": {"Vzz_1e21_V_per_m2": 0.79, "asymmetry": 0.0, "Vzz_axis": "along c", "isotope": "209Bi", "quadrupole_coupling_size_MHz": 8.02, "highest_NQR_line_MHz": 1.34}, "Ga": {"Vzz_1e21_V_per_m2": 0.39, "asymmetry": 0.0, "isotope": "69Ga", "quadrupole_coupling_size_MHz": 1.6, "highest_NQR_line_MHz": 0.799}, "I1": {"Vzz_1e21_V_per_m2": 41.3, "asymmetry": 0.12, "isotope": "127I", "quadrupole_coupling_size_MHz": 687, "highest_NQR_line_MHz": 206}, "I2": {"Vzz_1e21_V_per_m2": 40.1, "asymmetry": 0.11, "isotope": "127I", "quadrupole_coupling_size_MHz": 667, "highest_NQR_line_MHz": 200}}}, "ground_state": {"method": "r²SCAN+rVV10", "program": "dft", "energy_above_hull_meV_per_atom": 78, "magnetic_order": "none"}, "notes_on_the_results": {"notes": ["By Löwdin's projections, Bi's p orbital along the axis of Vzz holds 0.77 electrons, and the two across it 0.78 each on average. These counts move charge from anions to cations, so they compare only between sites with like neighbours, and to about 0.03 electron. In our tests an imbalance of under 0.2 electron followed the gradient poorly."]}, "run_times": {"this_property": ["r²SCAN+rVV10 single point with electric field gradients (10 atoms, 98 k-points, 800 eV cutoff): 4.6 min on 4 vCPUs (Intel Xeon).", "r²SCAN+rVV10 single point (10 atoms, 98 k-points): 38 s on 4 vCPUs (Intel Xeon).", "Together these used 21 vCPU-minutes."]}}